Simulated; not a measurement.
{"formula": "Co2Ni9Pd", "space_group": "P4/mmm", "property": "electric field gradients and quadrupole couplings", "method": {"name": "r²SCAN", "program": "our DFT code", "known_error": "In our tests on 74 crystals, none a known magnet or with a U, 83 quadrupole couplings lay typically 10% from the measured ones, but small ones can be far off, and in four salts with nearly degenerate d orbitals Fe's Mössbauer splittings were mostly 1.6 to 3 times too large."}, "notes": ["The gradients are for atoms at rest. Vzz is the tensor's principal value of largest size. A coupling is the size of eQVzz/h, for the isotope's tabulated quadrupole moment Q (Stone, IAEA, INDC(NDS)-0833, 2021). A site's number counts its element's sites in the structure's order.", "The gradients are those of the magnetic state, whose order, uneven filling of the orbitals or slight distortion can give a site a gradient or an asymmetry that the structure's symmetry forbids. Where it makes a site's atoms differ, the largest is given. An NQR line leaves out the hyperfine field of that order, which would split it.", "The remaining notes are on the crystal's structure and ground state.", "r²SCAN puts the magnetic metals Cr, Fe and Co too low in energy beside many of their compounds, so one that has been made can seem unstable, most of all where that element is among its competing phases.", "r²SCAN can give a metal moments that are too large, or that the real one lacks, and can choose the wrong order."], "caution": "Some of these results are doubtful; see the notes after them.", "values": {"sites": {"Co": {"Vzz_1e21_V_per_m2": 4.27, "asymmetry": 0.0, "Vzz_axis": "along c", "isotope": "59Co", "quadrupole_coupling_size_MHz": 43.4, "highest_NQR_line_MHz": 9.3}, "Ni1": {"Vzz_1e21_V_per_m2": null}, "Ni2": {"Vzz_1e21_V_per_m2": -1.35, "asymmetry": 0.21, "isotope": "61Ni", "quadrupole_coupling_size_MHz": 5.28, "highest_NQR_line_MHz": 2.66}, "Ni3": {"Vzz_1e21_V_per_m2": 1.23, "asymmetry": 0.0, "isotope": "61Ni", "quadrupole_coupling_size_MHz": 4.82, "highest_NQR_line_MHz": 2.41}, "Ni4": {"Vzz_1e21_V_per_m2": 0.2, "asymmetry": 0.82, "isotope": "61Ni", "quadrupole_coupling_size_MHz": 0.787, "highest_NQR_line_MHz": 0.436}, "Pd": {"Vzz_1e21_V_per_m2": null}}}, "structure": {"cell": {"a": 3.562, "c": 10.398}, "sites": [["Co", "2g", 0, 0, 0.3362], ["Ni", "1c", 0.5, 0.5, 0], ["Ni", "2e", 0, 0.5, 0.5], ["Ni", "2h", 0.5, 0.5, 0.3377], ["Ni", "4i", 0, 0.5, 0.1777], ["Pd", "1a", 0, 0, 0]], "relaxed_in": "r²SCAN", "starting_structure": "a calculated one from the Alexandria database"}, "ground_state": {"method": "r²SCAN", "program": "our DFT code", "energy_above_hull_meV_per_atom": 29, "magnetic_order": "ferromagnetic"}, "notes_on_the_results": {"notes": ["In 10²¹ V/m², Vzz comes out as +0.5 (asymmetry 0.00) at Ni1 and −0.45 (asymmetry 0.00) at Pd. That isn't given as a value, since it changes much with the k-points.", "By Löwdin's projections, Co's d orbitals hold 7.68 electrons, and dxy + dx²−y² − (dxz + dyz)/2 − dz² is +0.15, with z along the axis of Vzz. These counts move charge from anions to cations, so they compare only between sites with like neighbours, and to about 0.03 electron. A positive imbalance makes Vzz more positive, but uneven p orbitals, which aren't counted, often outweigh it.", "The gradient at Ni2, Ni3 and Ni4 is less sure than the known error says. In our repeats of gradients over 0.3 × 10²¹ V/m² that passed our other checks, our DFT code's and VASP's sizes differed by over a quarter at 17 of 48 sites of Ni and 12 of 44 of Ir, against 4% of all others.", "At Ni2, Ni3 and Ni4, a coarser mesh of k-points may change the gradient by up to a quarter, or by 0.04 × 10²¹ V/m² where it is small.", "Where the asymmetry is near 1, Vzz's sign and axis say little."]}, "run_times": {"this_property": ["Our DFT code, r²SCAN single point with electric field gradients, 2 runs (12 atoms, spin-polarised): 31 s (726 k-points) and 88 s (1,352 k-points) on 16 vCPUs (AMD EPYC).", "Our DFT code, r²SCAN single point (12 atoms, 784 k-points, spin-polarised): 70 s on 16 vCPUs (AMD EPYC).", "Together these used 50 vCPU-minutes."]}}